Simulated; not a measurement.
{"formula": "ErFe4Al8", "space_group": "I4/mmm", "property": "surface energy and work function", "of": {"face": "(1 1 0)", "terminations": ["2 Fe, with 2 Al at 0.98 Å beneath it as cut", "2 Al, with 2 Al at 0.73 Å and ErFe2 at 2.09 Å beneath it as cut"]}, "method": {"name": "r²SCAN on a slab", "program": "our DFT code", "known_error": "In our r²SCAN tests on four faces of Fe and Ni, work functions were 0.25 to 1.0 eV too low, and Fe's mean surface energy matched measurement; other magnets' are untested."}, "notes": ["The slab was started in the crystal's magnetic order, and no other was tried at the face.", "The surface stress is rough: in our test on one face of a metal, it went from 0.8 to 1.9 N/m with the mesh and the thickness.", "The moments are sizes, for each element's outermost atoms, however deep those lie. Each is within a sphere whose radius is about 0.4 of its atom's shortest bond, so a change in that bond at the face changes the value by that alone.", "The cut breaks 32.6 Al–Al (2.76 to 3.17 Å), 26.1 Fe–Al (2.52 to 2.63 Å) and 6.5 Er–Fe (3.31 Å) bonds per nm², for the two new faces together.", "The slab's two sides differ, so its energy and stress are their means, and any pair of numbers is in the order of the terminations.", "The slab is bare and stoichiometric. A learned potential (PET-OMat) chose its cut and starting positions, from which r²SCAN relaxed it, with its middle held. A reconstruction may have been missed, and no other thickness was tried.", "The remaining notes are on the crystal's structure and ground state.", "Er is calculated as trivalent, with its 4f electrons held in the core, so their moment and levels are left out. Its PAW file is pslibrary's, regenerated with an added f projector that was set by agreement with VASP.", "r²SCAN can give a metal moments that are too large, or that the real one lacks, and can choose the wrong order."], "values": {"mean_surface_energy_J_per_m2": 2.0, "work_function_eV": [4.05, 4.51], "mean_tensile_surface_stress_averaged_over_directions_N_per_m": 0.9, "outer_atoms_move_out_from_slab_middle_A": [{"Fe": -0.15}, {"Al": -0.01}], "moment_within_spheres_of_topmost_atoms_μB": [{"Fe": 2.73}, {"Fe": 2.04}], "their_moment_within_spheres_in_the_crystal_μB": [{"Fe": 1.98}, {"Fe": 1.98}]}, "structure": {"cell": {"a": 8.686, "c": 4.99}, "sites": [["Er", "2a", 0, 0, 0], ["Fe", "8f", 0.25, 0.25, 0.25], ["Al", "8i", 0.3409, 0, 0], ["Al", "8j", 0.2785, 0.5, 0]], "relaxed_in": "r²SCAN", "starting_structure": "a calculated one from the Materials Project", "slab": {"atoms": 26, "thickness_A": 12.3, "surface_cell": {"a": 4.99, "b": 6.63, "gamma": 67.9}}}, "ground_state": {"method": "r²SCAN", "program": "our DFT code", "energy_above_hull_meV_per_atom": 0, "magnetic_order_without_4f_moments": "ferromagnetic"}, "notes_on_the_results": {"notes": ["Another cut of this face gives 2.02 J/m²."]}, "run_times": {"this_property": ["The learned potential PET-OMat, first guess at the structure, which DFT may not use (13 atoms): 8 s on 4 vCPUs (AMD EPYC).", "The learned potential PET-OMat, screening and relaxations of candidate slabs, 3 runs (at most 96 atoms): from 45 s (1 face) to 2.9 min (12 faces) on 16 vCPUs (AMD EPYC), summing to 4.6 min.", "Our DFT code, r²SCAN relaxation in a fixed cell, 5 runs (spin-polarised, cell with vacuum): from 73 s (26 atoms, 64 k-points, 5 steps) to 3.5 min (39 atoms, 36 k-points, 6 steps) on 16 vCPUs (AMD EPYC), summing to 10 min.", "Our DFT code, r²SCAN single point, 9 runs (spin-polarised): from 18 s (13 atoms, 11×11×11 k-mesh) to 3.5 min (39 atoms, 81 k-points, cell with vacuum) on 16 vCPUs (AMD EPYC), summing to 16 min.", "Together these used 8.2 vCPU-hours.", "These runs were for 5 cuts of its faces together."]}}